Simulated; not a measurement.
{"formula": "Mn2FeInC", "space_group": "P4/mmm", "property": "magnetic moments under pressure", "method": {"name": "r²SCAN, from cells of slightly less and more volume with the shape and atoms relaxed, at 0 K", "program": "dft", "known_error": "In our tests of r²SCAN on three strongly magnetic metals, the net moment's fall with pressure was within 12% of the measured one in two of them, but three times too small in YFe₂, and in 29 crystals whose d ln m/d ln V was 1 or more, another meta-GGA found no magnetic order in half, and typically differed by a factor of two in the rest."}, "notes": ["r²SCAN can give V, Cr or Mn moments that are too large, or that the real metal lacks, and may then make it far too soft. In one test, on ten metals in which a third or more of the atoms were of those elements and had at least 1 μB, three bulk moduli were 24 to 43% below the measured ones, and the rest within 18%.", "The remaining notes are on the crystal's structure and ground state.", "r²SCAN puts the magnetic metals Cr, Fe and Co too low in energy beside many of their compounds, so one that has been made can seem unstable, most of all where that element is among its competing phases.", "r²SCAN can give a metal moments that are too large, or that the real one lacks, and can choose the wrong order.", "r²SCAN's large moments on Mn made several metals' volumes over 5% too large in our tests."], "caution": "The crystal's structure or ground state is in some doubt; see the notes after the results.", "values": {"log_moment_slope_with_log_volume": 0.74, "hydrostatic_bulk_modulus_GPa": 128}, "structure": {"cell": {"a": 4.109, "c": 3.873}, "sites": [["Mn", "2e", 0, 0.5, 0.5], ["Fe", "1a", 0, 0, 0], ["In", "1c", 0.5, 0.5, 0], ["C", "1b", 0, 0, 0.5]], "relaxed_in": "r²SCAN", "starting_structure": "a calculated one from the Alexandria database"}, "ground_state": {"method": "r²SCAN", "program": "dft", "energy_above_hull_meV_per_atom": 27, "magnetic_order": "antiferromagnetic"}, "notes_on_the_results": {"notes": ["With 2% less and more volume (steps of 0.02 in ln V), and the shape and atoms relaxed, in the same magnetic order, the pressure changes by +2.68 and −2.44 GPa, which is a bulk modulus of 128 GPa. Each 1% of volume changes a by 0.37% and c by 0.26%.", "The integral of the spin density's size, which is 2.00 μB per atom, changes by −1.49% when squeezed and by +1.46% when stretched, so d ln m/d ln V is 0.74.", "The remaining notes are on the crystal's structure and ground state.", "In its magnetic order, a distortion strains the crystal by up to 1.0% and shifts atoms by up to 0.05 Å, which is averaged out in the structure that is given."]}, "run_times": {"this_property": ["r²SCAN relaxation in a fixed cell, 7 runs (20 atoms, 375 k-points, spin-polarised): from 21 s (1 step) to 3.1 min (5 steps) on 16 vCPUs, summing to 14 min."]}}